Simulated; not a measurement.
{"material": "amorphous Ge₃₃As₁₇Te₅₀", "nominal_atomic_percent": {"As": 17.0, "Ge": 33.0, "Te": 50.0}, "how_its_cells_were_made": "A learned potential (a NEP) cooled 6 melts of about 100 atoms (starting temperature 1200 K) at 0.7 K/ps, under 0.3 GPa, and another, PET-MAD, annealed them. VASP, in r²SCAN+rVV10 without spin, then relaxed each glass's atoms and volume at 0 K. The melts were cooled under a load, which was chosen to bring six trial glasses near their measured densities. So fast a quench leaves more disorder than a real glass has, and the composition may really crystallise or unmix.", "cells": 6, "density": {"method": "The volume that VASP's r²SCAN+rVV10 gave after the learned potential's quench.", "known_error": "It was about 4% under the measured density in 32 chalcogenide glasses and films.", "g_per_cm3": 5.29}, "thermal_conductivity": {"method": "Calculated by the harmonic theory of Allen and Feldman, in r²SCAN+rVV10 without spin, by our plane-wave PAW DFT code. That relaxed each cell's atoms again at its volume, to 0.003 eV/Å, and found its force constants by perturbation theory, at 300 eV and Γ. They were interpolated to 4×4×4 wavevectors, with the long-ranged forces of the Born charges. Those forces are left out in cells 1, 4 and 6, where the filled and empty levels at that k-point, which may be a defect's, lie within 0.5 eV, and the levels there are smeared by 0.05 eV. A mode's diffusivity sums its couplings to the others by the heat flux, and we gave that sum's delta function a Gaussian's standard deviation of 0.31 to 0.35 meV, which is four spacings of the lower half of the modes. The modes have Bose–Einstein statistics, and the structure is frozen at every temperature. Anharmonicity, the long free paths of sound waves, any electrons' heat and a film's interfaces are left out.", "known_error": "It usually reads low, and it failed its check on changes. For about 35 chalcogenide glasses and films at room temperature, it gave a median of about 0.75 of the measured value, and 0.6 to 1.15 for eight in ten. Most bulk selenides read about 0.7, as did Ge₂Sb₂Te₅, the best-measured film, while one laboratory's films and two Te-rich glasses mostly read high. It followed the changes among bulk Ge–Ga–Se glasses, but among like tellurides it did worse than assuming none. Other temperatures are unchecked, and many such glasses soften or crystallise below 600 K.", "numerical_tests": "In tests on about ten chalcogenide cells, another k-point moved the value at 300 K by up to 4%, and the recommended 500 eV by about 1% at most. Leaving out the Born charges' forces lowered it by 2 to 6%. VASP's force constants, with our own sum, gave 7% more in one cell. Twice the atoms moved GeSe₂'s by −1 ± 3%.", "cautions": ["Some of these results are doubtful; see the notes after them."], "at_300_k_w_per_m_k": 0.144, "its_standard_error_over_the_cells": 0.004, "by_cell_at_300_k_w_per_m_k": {"1": 0.149, "2": 0.143, "3": 0.13, "4": 0.157, "5": 0.145, "6": 0.142}, "thermal_diffusivity_at_300_k_mm2_per_s": 0.114, "by_temperature_w_per_m_k": {"100 K": 0.134, "150 K": 0.14, "200 K": 0.143, "250 K": 0.144, "300 K": 0.144, "400 K": 0.145, "500 K": 0.145, "600 K": 0.146}, "notes_on_the_results": {"cautions": ["In cells 4 and 6, some interpolated modes away from Γ are imaginary, and are left out.", "In cell 4, halving or doubling the Gaussian changes the value at 300 K by 21%.", "In cell 4, halving or doubling the Gaussian changes the value at 100 K by 23%."]}}, "minimum_thermal_conductivity": {"method": "Cahill and Pohl's formula, for comparison, with the speeds of sound from Voigt's averages of VASP's r²SCAN+rVV10 elastic constants. For those a learned potential proposed how the ions follow a strain.", "known_error": "It reads high. For about 35 chalcogenides, the value at 300 K was a median 1.3 times the measured one, and 1.1 to 2.1 for eight in ten. Such cells' Young's moduli average about 14% under the measured ones, so the speeds are probably a little low.", "longitudinal_and_transverse_speeds_km_per_s": [2.44, 1.34], "at_300_k_w_per_m_k": 0.28, "at_high_temperature_w_per_m_k": 0.29}, "thermodynamics": {"method": "Our harmonic sums over the same r²SCAN+rVV10 modes of our DFT code, at constant volume.", "known_error": "They weren't checked against measurements. They leave out anharmonicity, expansion, the glass transition and the configurational entropy.", "heat_capacity_j_per_g_k": {"100 K": 0.189, "150 K": 0.217, "200 K": 0.229, "250 K": 0.236, "300 K": 0.239, "400 K": 0.243, "500 K": 0.245, "600 K": 0.246}, "vibrational_entropy_at_300_k_j_per_k_and_mole_of_atoms": 44.7, "zero_point_energy_mev_per_atom": 22.3}, "vibrations": {"method": "Our sums over the same harmonic r²SCAN+rVV10 modes and Allen–Feldman diffusivities of our DFT code, with the cells pooled. A participation ratio is 1 where all atoms share a mode's energy equally.", "known_error": "They weren't checked against measurements. In four cells of various glasses, VASP's wavenumbers agreed within about 5 cm⁻¹ (root mean square). So small a cell describes the lowest band poorly, and overstates a localised mode's participation ratio.", "columns": ["per cent of the modes", "their mean diffusivity in mm²/s", "per cent of the conductivity at 300 K", "their mean participation ratio at Γ", "per cent of the infrared intensity at Γ, by the Born charges of cells 2, 3 and 5"], "by_wavenumber_per_cm": {"0 to 20": [2.4, 0.547, 12.1, 0.29, 0.6], "20 to 40": [9.7, 0.289, 25.6, 0.43, 4.0], "40 to 60": [13.8, 0.198, 24.7, 0.43, 6.2], "60 to 80": [14.1, 0.142, 18.0, 0.44, 7.2], "80 to 100": [9.9, 0.101, 9.0, 0.39, 5.3], "100 to 120": [5.3, 0.054, 2.6, 0.23, 7.7], "120 to 140": [6.1, 0.035, 1.9, 0.18, 10.9], "140 to 160": [6.0, 0.026, 1.3, 0.14, 12.7], "160 to 180": [6.1, 0.023, 1.2, 0.12, 11.1], "180 to 200": [7.0, 0.019, 1.1, 0.12, 9.2], "200 to 220": [7.4, 0.02, 1.2, 0.11, 10.4], "220 to 240": [6.8, 0.016, 0.9, 0.11, 9.0], "240 to 260": [4.0, 0.01, 0.3, 0.08, 4.0], "260 to 280": [1.2, 0.003, 0.0, 0.04, 1.6], "280 to 300": [0.1, 0.0, 0.0, 0.03, 0.0]}}, "dielectric_response": {"method": "Perturbation theory in r²SCAN+rVV10 by our DFT code, on one shifted k-point, with the ions' part from the harmonic modes at Γ. One soft mode can dominate that part in a cell, so these are medians over cells 2, 3 and 5.", "known_error": "These weren't checked against measurements, and defect levels in a quenched cell's gap can inflate them. In 99 chalcogenide cells the electronic constant was a median 6% above that of a method in VASP, and the static one 9%. In cells 2, 3 and 5, the program warned that the k-points may be too few for this response.", "electronic_dielectric_constant": 15.9, "static_dielectric_constant": 31.8, "mean_born_charges_e": {"As": 0.08, "Ge": 2.0, "Te": -1.34}}, "run_times": ["r²SCAN+rVV10 relaxation, perturbation theory and Allen–Feldman sums in our DFT code, 3 runs (96 to 104 atoms): 997 to 2,960 s each on 16 vCPUs (AMD EPYC).", "r²SCAN+rVV10 relaxation, perturbation theory with a field and Allen–Feldman sums in our DFT code, 3 runs (96 to 104 atoms): 940 to 2,775 s each on 16 vCPUs (AMD EPYC)."]}